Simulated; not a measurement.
{"material": "AgTaO₃/BiGaO₃ on SrTiO₃(001)", "family": "junctions of perovskite oxides", "design": {"substrate": "SrTiO3", "face": "001", "first": "AgTaO3", "second": "BiGaO3"}, "junction": "AgTaO₃/BiGaO₃ on SrTiO₃(001)", "structure": "perovskite", "substrate": "SrTiO₃", "face": "(001)", "method": {"program": "dft", "version": "0.2.0 for most permittivities and relaxations of superlattices", "settings": "PAW at 520 eV. Each layer is relaxed in r²SCAN as a strained bulk crystal. Its band edges are those of a dielectric-dependent hybrid, which is PBE0 with its share of exact exchange set once to the inverse of the layer's electronic permittivity in r²SCAN. r²SCAN adds the shifts from a finer k-mesh and from spin–orbit coupling. The potentials at the atoms of an r²SCAN superlattice line up the two layers, whose middles are held while the interfaces relax, and the barriers are the mean of its two interfaces'."}, "check_against_measurements": {"summary": "The barrier for holes was compared with five measured junctions (Schafranek et al., 2011; Treske et al., 2015; Baniecki et al., 2017; Kim et al., 2019; Hoffmann et al., 2026), which are too few for a verdict. Two of the five are photoemission values that their authors think 0.3 and 0.4 eV too small, and two more junctions were left out since laboratories disagree. Its mean error was 0.58 eV in a value, more than the measured values' mean size of 0.34 eV, and 0.43 eV in a change between two junctions, which beats predicting no change (0.73 eV) only through one of the five. Two barriers calculated as 1.1 eV were measured as 0.16 and 0.30 eV, and one calculated as −0.54 eV as 0.15 eV. HSE06, which hadn't been chosen beforehand, did better on the same five, with 0.37 eV in a value and 0.16 eV in a change. The barrier for electrons did worse than predicting no change, with a mean error of 1.2 eV on six junctions, whose values were derived from valence offsets and gaps, or from tunnelling fits that their authors call underestimates (Kim et al., 2017 and 2019; Cho et al., 2021). Alloys and the gaps are unchecked.", "properties": {"barrier for holes": {"bar": "missed, with too few cases, an error in a change of 0.43 eV, against a bar of 0.35 and 0.73 for predicting no change, and an error in a value of 0.58 eV, against a bar of 0.17", "least_change_taken_as_resolved": "0.75 eV"}}, "failed": {"barrier for electrons": "an error in a change of 0.83 eV, against a bar of 0.13 and 0.27 for predicting no change"}}, "warnings": "An alloy is one small ordered cell, the interfaces are undoped, and the atoms don't vibrate. Whether a layer could be grown, or would relax its strain, separate or take another structure, is untested. Each bulk layer keeps a centre of inversion, so a ferroelectric is calculated unpolarised. The superlattice's free planes can polarise. In five junctions with a titanate, barring their moves in the plane changed the r²SCAN line-up by up to 0.05 eV. Relaxed in the DFT code's r²SCAN, eleven alloys' lattice constants lay from 0.1% below to 0.8% above the interpolated ones, so an alloy's strains can be out by that much. Two B cations in equal amounts are in rock-salt order, whose gap may be far from a random alloy's. The layers share an AO plane at one interface and a BO₂ plane at the other, and the barriers are the mean of the two. Those planes leave no charge even where the cations' valences differ, so any electron gas is left out.", "definitions": "The barrier for electrons is the second layer's conduction edge less the first's, and that for holes is the first's valence edge less the second's. Of the four methods, the last is the result, and the only one that the check against measurements speaks of. The substrate only sets the lattice in the plane. Strain is positive under tension, against a lattice that in an alloy is interpolated linearly between calculated ones.", "barriers_from_the_first_layer_into_the_second_eV": {"r²SCAN": {"electrons": 0.982, "holes": -0.126}, "HSE06": {"electrons": 0.774, "holes": -0.414}, "dielectric-dependent hybrid": {"electrons": 0.777, "holes": -0.349}, "that hybrid with spin–orbit coupling": {"electrons": 0.112, "holes": -0.209}}, "calculated_alignment": "staggered (type II)", "layers": [{"material": "AgTaO₃", "is_an_ordered_model_of_an_alloy": false, "strains_along_the_cell_vectors_in_the_plane_percent": [-0.54, -0.54], "principal_strains_in_the_plane_percent": [-0.54, -0.54], "strain_along_the_growth_percent": 0.44, "mean_bonds_A": {"Ta–O": 1.987}, "mean_B_O_B_angles_degrees": {"in the plane": 159.7, "across the plane": 163.9}, "electronic_permittivity_r2scan": 5.94, "share_of_exact_exchange": 0.168, "orbitals_of_the_edges_r2scan": {"valence": {"O 2p": 0.431, "Ag 4d": 0.563}, "conduction": {"Ta 5d": 1.0}}, "gap_eV": {"r²SCAN": 2.304, "HSE06": 3.408, "dielectric-dependent hybrid": 3.41, "that hybrid with spin–orbit coupling": 3.285}, "structure_before_relaxing_A": {"symbols": ["O", "O", "O", "O", "O", "O", "O", "O", "O", "O", "O", "O", "Ta", "Ta", "Ta", "Ta", "Ag", "Ag", "Ag", "Ag"], "cell": [[5.524, 0.0, 0.0], [0.0, 5.524, 0.0], [0.0, 0.0, 7.879565]], "positions": [[1.2429, 1.5191, -0.197003], [4.0049, 1.2429, 0.197003], [1.5191, 4.2811, -0.197003], [4.2811, 4.0049, 0.197003], [0.276181, 0.0, 1.969891], [2.485819, 2.762, 1.969891], [1.5191, 1.2429, 4.136785], [4.2811, 1.5191, 3.74278], [1.2429, 4.0049, 4.136785], [4.0049, 4.2811, 3.74278], [-0.276181, 0.0, 5.909673], [3.038181, 2.762, 5.909673], [0.0, 0.0, 0.0], [2.762, 2.762, 0.0], [0.0, 0.0, 3.939782], [2.762, 2.762, 3.939782], [2.762, 0.0, 1.969891], [0.0, 2.762, 1.969891], [2.762, 0.0, 5.909673], [0.0, 2.762, 5.909673]]}, "structure_after_relaxing_A": {"symbols": ["O", "O", "O", "O", "O", "O", "O", "O", "O", "O", "O", "O", "Ta", "Ta", "Ta", "Ta", "Ag", "Ag", "Ag", "Ag"], "cell": [[5.524, 0.0, 0.0], [0.0, 5.524, 0.0], [0.0, 0.136939, 7.888269]], "positions": [[1.178247, 1.719462, 7.688302], [3.940247, 1.179477, 0.199967], [1.583753, 4.481462, 7.688302], [4.345753, 3.941477, 0.199967], [0.27963, 0.034235, 1.972067], [2.48237, 2.796235, 1.972067], [1.583753, 1.247947, 4.144102], [4.345753, 1.650993, 3.744168], [1.178247, 4.009947, 4.144102], [3.940247, 4.412993, 3.744168], [5.24437, 0.102704, 5.916202], [3.04163, 2.864704, 5.916202], [0.0, 0.0, 0.0], [2.762, 2.762, 0.0], [0.0, 0.06847, 3.944135], [2.762, 2.83047, 3.944135], [2.748372, 0.034235, 1.972067], [0.013628, 2.796235, 1.972067], [2.775628, 0.102704, 5.916202], [-0.013628, 2.864704, 5.916202]]}}, {"material": "BiGaO₃", "is_an_ordered_model_of_an_alloy": false, "strains_along_the_cell_vectors_in_the_plane_percent": [0.71, 0.71], "principal_strains_in_the_plane_percent": [0.71, 0.71], "strain_along_the_growth_percent": -0.9, "mean_bonds_A": {"Ga–O": 2.003}, "mean_B_O_B_angles_degrees": {"in the plane": 152.2, "across the plane": 151.1}, "electronic_permittivity_r2scan": 6.23, "share_of_exact_exchange": 0.16, "orbitals_of_the_edges_r2scan": {"valence": {"O 2p": 0.824, "Bi 6s": 0.161}, "conduction": {"O 2s": 0.121, "O 2p": 0.191, "Bi 6p": 0.685}}, "gap_eV": {"r²SCAN": 3.16, "HSE06": 3.768, "dielectric-dependent hybrid": 3.838, "that hybrid with spin–orbit coupling": 3.188}, "structure_before_relaxing_A": {"symbols": ["O", "O", "O", "O", "O", "O", "O", "O", "O", "O", "O", "O", "Ga", "Ga", "Ga", "Ga", "Bi", "Bi", "Bi", "Bi"], "cell": [[5.524, 0.0, 0.0], [0.0, 5.524, 0.0], [0.0, 0.0, 7.724094]], "positions": [[1.2429, 1.5191, -0.193101], [4.0049, 1.2429, 0.193101], [1.5191, 4.2811, -0.193101], [4.2811, 4.0049, 0.193101], [0.276201, 0.0, 1.931024], [2.485799, 2.762, 1.931024], [1.2429, 1.5191, 4.055149], [4.0049, 1.2429, 3.668946], [1.5191, 4.2811, 4.055149], [4.2811, 4.0049, 3.668946], [-0.276201, 0.0, 5.793071], [3.038201, 2.762, 5.793071], [0.0, 0.0, 0.0], [2.762, 2.762, 0.0], [0.0, 0.0, 3.862047], [2.762, 2.762, 3.862047], [2.762, 0.0, 1.931024], [0.0, 2.762, 1.931024], [2.762, 0.0, 5.793071], [0.0, 2.762, 5.793071]]}, "structure_after_relaxing_A": {"symbols": ["O", "O", "O", "O", "O", "O", "O", "O", "O", "O", "O", "O", "Ga", "Ga", "Ga", "Ga", "Bi", "Bi", "Bi", "Bi"], "cell": [[5.524, 0.0, 0.0], [0.0, 5.524, 0.0], [0.0, 0.0, 7.686821]], "positions": [[1.127355, 1.617903, 7.350842], [3.889355, 1.144097, 0.335979], [1.634645, 4.379903, 7.350842], [4.396645, 3.906097, 0.335979], [0.480012, 0.124218, 1.921705], [2.281988, 2.886218, 1.921705], [1.127355, 1.617903, 4.17939], [3.889355, 1.144097, 3.507431], [1.634645, 4.379903, 4.17939], [4.396645, 3.906097, 3.507431], [5.043988, -0.124218, 5.765116], [3.242012, 2.637782, 5.765116], [0.0, 0.0, 0.0], [2.762, 2.762, 0.0], [-0.0, 0.0, 3.843411], [2.762, 2.762, 3.843411], [2.799208, -0.231319, 1.921705], [-0.037208, 2.530681, 1.921705], [2.724792, 0.231319, 5.765116], [0.037208, 2.993319, 5.765116]]}}], "superlattice": {"thicknesses_A": {"AgTaO₃": 21.7, "BiGaO₃": 25.0}, "atoms_held": [1, 3, 6, 8, 11, 14, 17, 20, 23, 26, 29, 31, 34, 36, 39, 42, 45, 48, 51, 53, 56, 59, 63, 66, 70, 73, 76, 79, 82, 85, 89, 92, 95, 98, 102, 105, 108, 111, 115, 118], "structure_before_relaxing_A": {"symbols": ["O", "O", "O", "O", "O", "O", "O", "O", "O", "O", "O", "O", "O", "O", "O", "O", "O", "O", "O", "O", "O", "O", "O", "O", "O", "O", "O", "O", "O", "O", "O", "O", "O", "Ta", "Ta", "Ta", "Ta", "Ta", "Ta", "Ta", "Ta", "Ta", "Ta", "Ta", "Ag", "Ag", "Ag", "Ag", "Ag", "Ag", "Ag", "Ag", "Ag", "Ag", "Ag", "O", "O", "O", "O", "O", "O", "O", "O", "O", "O", "O", "O", "O", "O", "O", "O", "O", "O", "O", "O", "O", "O", "O", "O", "O", "O", "O", "O", "O", "O", "O", "O", "O", "O", "O", "O", "O", "O", "O", "Ga", "Ga", "Ga", "Ga", "Ga", "Ga", "Ga", "Ga", "Ga", "Ga", "Ga", "Ga", "Ga", "Bi", "Bi", "Bi", "Bi", "Bi", "Bi", "Bi", "Bi", "Bi", "Bi", "Bi", "Bi", "Bi"], "cell": [[5.524, 0.0, 0.0], [0.0, 5.524, 0.0], [0.0, 0.376582, 46.674908]], "positions": [[1.178247, 1.959105, 46.474941], [1.178247, 1.719462, 7.688302], [1.178247, 1.856401, 15.576571], [3.940247, 1.316416, 8.088236], [3.940247, 1.453355, 15.976505], [1.583753, 4.721105, 46.474941], [1.583753, 4.481462, 7.688302], [1.583753, 4.618401, 15.576571], [4.345753, 4.078416, 8.088236], [4.345753, 4.215355, 15.976505], [0.27963, 0.034235, 1.972067], [0.27963, 0.171174, 9.860336], [0.27963, 0.308113, 17.748605], [2.48237, 2.796235, 1.972067], [2.48237, 2.933174, 9.860336], [2.48237, 3.070113, 17.748605], [1.583753, 1.247947, 4.144102], [1.583753, 1.384886, 12.032371], [1.583753, 1.521825, 19.92064], [4.345753, 1.650993, 3.744168], [4.345753, 1.787932, 11.632437], [4.345753, 1.924871, 19.520706], [1.178247, 4.009947, 4.144102], [1.178247, 4.146886, 12.032371], [1.178247, 4.283825, 19.92064], [3.940247, 4.412993, 3.744168], [3.940247, 4.549932, 11.632437], [3.940247, 4.686871, 19.520706], [5.24437, 0.102704, 5.916202], [5.24437, 0.239643, 13.804471], [3.04163, 2.864704, 5.916202], [3.04163, 3.001643, 13.804471], [3.04163, 3.138582, 21.69274], [0.0, -0.0, -0.0], [0.0, 0.136939, 7.888269], [0.0, 0.273878, 15.776538], [2.762, 2.898939, 7.888269], [2.762, 3.035878, 15.776538], [0.0, 0.06847, 3.944135], [0.0, 0.205409, 11.832404], [0.0, 0.342348, 19.720673], [2.762, 2.83047, 3.944135], [2.762, 2.967409, 11.832404], [2.762, 3.104348, 19.720673], [2.748372, 0.034235, 1.972067], [2.748372, 0.171174, 9.860336], [2.748372, 0.308113, 17.748605], [0.013628, 2.796235, 1.972067], [0.013628, 2.933174, 9.860336], [0.013628, 3.070113, 17.748605], [2.775628, 0.102704, 5.916202], [2.775628, 0.239643, 13.804471], [5.510372, 2.864704, 5.916202], [5.510372, 3.001643, 13.804471], [5.510372, 3.138582, 21.69274], [1.127355, 1.994485, 23.278466], [1.127355, 1.994485, 30.965287], [1.127355, 1.994485, 38.652108], [3.889355, 1.520679, 23.950424], [3.889355, 1.520679, 31.637245], [3.889355, 1.520679, 39.324066], [3.889355, 1.144097, 0.335979], [1.634645, 4.756485, 23.278466], [1.634645, 4.756485, 30.965287], [1.634645, 4.756485, 38.652108], [4.396645, 4.282679, 23.950424], [4.396645, 4.282679, 31.637245], [4.396645, 4.282679, 39.324066], [4.396645, 3.906097, 0.335979], [0.480012, 0.5008, 25.53615], [0.480012, 0.5008, 33.222971], [0.480012, 0.5008, 40.909792], [2.281988, 3.2628, 25.53615], [2.281988, 3.2628, 33.222971], [2.281988, 3.2628, 40.909792], [1.127355, 1.994485, 27.793835], [1.127355, 1.994485, 35.480656], [1.127355, 1.994485, 43.167477], [3.889355, 1.520679, 27.121876], [3.889355, 1.520679, 34.808697], [3.889355, 1.520679, 42.495518], [1.634645, 4.756485, 27.793835], [1.634645, 4.756485, 35.480656], [1.634645, 4.756485, 43.167477], [4.396645, 4.282679, 27.121876], [4.396645, 4.282679, 34.808697], [4.396645, 4.282679, 42.495518], [5.043988, 0.252364, 21.69274], [5.043988, 0.252364, 29.379561], [5.043988, 5.776364, 37.066382], [5.043988, 5.776364, 44.753203], [3.242012, 3.014364, 29.379561], [3.242012, 3.014364, 37.066382], [3.242012, 3.014364, 44.753203], [0.0, 0.376582, 23.614445], [0.0, 0.376582, 31.301266], [0.0, 0.376582, 38.988087], [2.762, 3.138582, 23.614445], [2.762, 3.138582, 31.301266], [2.762, 3.138582, 38.988087], [2.762, 2.762, -0.0], [0.0, 0.376582, 27.457856], [0.0, 0.376582, 35.144677], [0.0, 0.376582, 42.831498], [2.762, 3.138582, 27.457856], [2.762, 3.138582, 35.144677], [2.762, 3.138582, 42.831498], [2.799208, 5.669263, 25.53615], [2.799208, 5.669263, 33.222971], [2.799208, 5.669263, 40.909792], [5.486792, 2.907263, 25.53615], [5.486792, 2.907263, 33.222971], [5.486792, 2.907263, 40.909792], [2.724792, 0.607901, 21.69274], [2.724792, 0.607901, 29.379561], [2.724792, 0.607901, 37.066382], [2.724792, 0.607901, 44.753203], [0.037208, 3.369901, 29.379561], [0.037208, 3.369901, 37.066382], [0.037208, 3.369901, 44.753203]]}, "structure_after_relaxing_A": {"symbols": ["O", "O", "O", "O", "O", "O", "O", "O", "O", "O", "O", "O", "O", "O", "O", "O", "O", "O", "O", "O", "O", "O", "O", "O", "O", "O", "O", "O", "O", "O", "O", "O", "O", "Ta", "Ta", "Ta", "Ta", "Ta", "Ta", "Ta", "Ta", "Ta", "Ta", "Ta", "Ag", "Ag", "Ag", "Ag", "Ag", "Ag", "Ag", "Ag", "Ag", "Ag", "Ag", "O", "O", "O", "O", "O", "O", "O", "O", "O", "O", "O", "O", "O", "O", "O", "O", "O", "O", "O", "O", "O", "O", "O", "O", "O", "O", "O", "O", "O", "O", "O", "O", "O", "O", "O", "O", "O", "O", "O", "Ga", "Ga", "Ga", "Ga", "Ga", "Ga", "Ga", "Ga", "Ga", "Ga", "Ga", "Ga", "Ga", "Bi", "Bi", "Bi", "Bi", "Bi", "Bi", "Bi", "Bi", "Bi", "Bi", "Bi", "Bi", "Bi"], "cell": [[5.524, 0.0, 0.0], [0.0, 5.524, 0.0], [0.0, 0.376582, 46.674908]], "positions": [[1.222043, 1.858233, 46.303194], [1.178247, 1.719462, 7.688302], [1.181847, 1.851363, 15.564423], [3.940247, 1.316416, 8.088236], [3.949769, 1.47057, 15.982144], [1.546436, 4.671782, 46.313038], [1.583753, 4.481462, 7.688302], [1.573595, 4.61373, 15.559277], [4.345753, 4.078416, 8.088236], [4.329596, 4.227811, 15.985243], [0.358665, 0.043776, 2.005408], [0.27963, 0.171174, 9.860336], [0.303219, 0.298702, 17.742514], [2.43403, 2.80137, 1.973848], [2.48237, 2.933174, 9.860336], [2.439884, 3.069705, 17.73662], [1.571441, 1.260908, 4.17044], [1.583753, 1.384886, 12.032371], [1.539124, 1.574099, 19.946139], [4.346963, 1.637274, 3.724732], [4.345753, 1.787932, 11.632437], [4.286228, 1.897379, 19.478994], [1.193075, 4.031451, 4.174731], [1.178247, 4.146886, 12.032371], [1.21699, 4.353818, 19.956043], [3.966664, 4.409105, 3.720959], [3.940247, 4.549932, 11.632437], [3.946303, 4.688137, 19.474444], [5.210401, 0.108027, 5.930517], [5.24437, 0.239643, 13.804471], [3.046429, 2.868348, 5.913082], [3.04163, 3.001643, 13.804471], [3.110571, 3.042417, 21.64449], [-0.034347, 0.029598, 0.150794], [0.0, 0.136939, 7.888269], [-0.006081, 0.280799, 15.781259], [2.762, 2.898939, 7.888269], [2.752122, 3.045688, 15.763121], [0.00933, 0.058566, 4.018207], [0.0, 0.205409, 11.832404], [-0.03435, 0.402357, 19.722218], [2.769693, 2.823241, 3.88293], [2.762, 2.967409, 11.832404], [2.732386, 3.195434, 19.690387], [2.77634, 0.037096, 1.95694], [2.748372, 0.171174, 9.860336], [2.731633, 0.338454, 17.723956], [0.024939, 2.776905, 1.95505], [0.013628, 2.933174, 9.860336], [-0.006355, 3.080117, 17.751337], [2.755968, 0.107311, 5.919545], [2.775628, 0.239643, 13.804471], [5.494226, 2.859641, 5.913683], [5.510372, 3.001643, 13.804471], [5.491923, 3.204137, 21.808889], [1.266887, 1.892681, 23.232967], [1.127355, 1.994485, 30.965287], [1.15515, 1.982434, 38.634978], [3.866425, 1.484875, 23.81537], [3.889355, 1.520679, 31.637245], [3.942376, 1.561815, 39.342626], [3.927123, 1.130217, 0.196617], [1.682932, 4.809864, 23.467025], [1.634645, 4.756485, 30.965287], [1.655809, 4.765407, 38.662375], [4.305488, 4.32785, 24.032171], [4.396645, 4.282679, 31.637245], [4.425796, 4.270073, 39.298477], [4.433607, 3.853426, 0.15323], [0.439103, 0.495971, 25.538862], [0.480012, 0.5008, 33.222971], [0.481482, 0.475784, 40.891504], [2.291903, 3.289217, 25.571031], [2.281988, 3.2628, 33.222971], [2.323946, 3.285576, 40.899869], [1.147079, 1.995546, 27.787287], [1.127355, 1.994485, 35.480656], [1.23215, 1.902527, 43.204954], [3.974502, 1.59779, 27.098877], [3.889355, 1.520679, 34.808697], [3.944453, 1.538617, 42.488653], [1.65776, 4.771201, 27.800319], [1.634645, 4.756485, 35.480656], [1.686222, 4.778298, 43.064448], [4.454725, 4.257428, 27.175744], [4.396645, 4.282679, 34.808697], [4.441416, 4.246006, 42.540086], [5.202485, 0.305157, 21.658802], [5.046001, 0.244663, 29.382914], [5.043988, 5.776364, 37.066382], [5.143764, 5.732608, 44.72999], [3.240401, 3.03388, 29.391672], [3.242012, 3.014364, 37.066382], [3.205947, 3.013357, 44.750501], [-0.017921, 0.317593, 23.603659], [0.0, 0.376582, 31.301266], [-0.005338, 0.382767, 38.979602], [2.747685, 3.171422, 23.600664], [2.762, 3.138582, 31.301266], [2.759694, 3.132098, 38.97905], [2.751981, 2.816504, 0.07988], [-0.010235, 0.392732, 27.458829], [0.0, 0.376582, 35.144677], [-0.004837, 0.382403, 42.802491], [2.764193, 3.12447, 27.478898], [2.762, 3.138582, 35.144677], [2.743108, 3.128461, 42.829026], [2.713487, 5.607564, 25.505607], [2.799208, 5.669263, 33.222971], [2.713142, 5.631752, 40.942815], [5.437322, 2.910511, 25.602308], [5.486792, 2.907263, 33.222971], [5.399589, 2.908183, 40.870891], [2.694317, 0.676359, 21.97309], [2.69521, 0.592397, 29.406196], [2.724792, 0.607901, 37.066382], [2.61937, 0.663909, 44.714165], [0.005715, 3.380772, 29.361341], [0.037208, 3.369901, 37.066382], [-0.092911, 3.42699, 44.760327]]}}, "run_times": ["r²SCAN relaxation of a strained layer in the DFT code, 4 runs (20 atoms): 31 to 63 s each on 16 vCPUs (AMD EPYC, Intel Xeon).", "r²SCAN bands and permittivity of a strained layer in the DFT code, 2 runs (20 atoms): 53 to 121 s each on 16 vCPUs (AMD EPYC, Intel Xeon).", "r²SCAN, HSE06, dielectric-dependent hybrid and spin–orbit levels of a strained layer in the DFT code, 2 runs (20 atoms): 78 to 193 s each on 16 vCPUs (AMD EPYC, Intel Xeon).", "r²SCAN relaxation of the superlattice (120 atoms): 266 s on 16 vCPUs (AMD EPYC)."]}